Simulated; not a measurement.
{"formula": "CuAlS2", "space_group": "I-42d", "property": "the gap and the moments in a hybrid functional", "method": {"name": "a hybrid functional, starting from the crystal as relaxed in r²SCAN", "program": "dft", "settings": {"hybrid": "B3LYP"}, "run_in": "B3LYP", "as_run": ["The DFT code calculated the crystal as relaxed in r²SCAN, with no atom moved, in B3LYP, which has 20% exact exchange at every range, with parameters fitted to molecules."], "in_general": "Bands and any moments are made self-consistent in the hybrid from the ground state's magnetic order, with atoms held and without spin–orbit coupling. The less a crystal screens, the more exact exchange it needs. In our tests against 125 nonmagnetic solids' measured gaps, HSE06 was mostly nearer where PBE0 gave under 5 eV, which averaged 0.5 too wide. PBE0 was nearer above. Beyond 6.5 eV both fell short. The DFT code gives the levels and the moments, and our own scripts find the band edges among them."}, "notes": ["The DFT code calculated the crystal as relaxed in r²SCAN, with no atom moved, in B3LYP, which has 20% exact exchange at every range, with parameters fitted to molecules."], "structure": {"cell": {"a": 5.294, "c": 10.478}, "sites": [["Cu", "4a", 0, 0, 0], ["Al", "4b", 0, 0, 0.5], ["S", "8d", 0.2568, 0.25, 0.125]], "relaxed_in": "r²SCAN", "starting_structure": "a measured one from the Crystallography Open Database"}, "values": {"band_gap_by_B3LYP_in_eV": 3.55}, "notes_on_the_results": {"notes": ["Band gap (B3LYP): 3.55 eV, direct, at Γ. r²SCAN's own gap is 2.28 eV, and direct."]}, "run_times": {"this_calculation": ["B3LYP single point with band energies (8 atoms, 75 k-points, bands at 5 k-points): 50 s on 16 vCPUs (Intel Xeon)."]}}